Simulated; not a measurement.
{"formula": "ThSiS", "space_group": "I4/mmm", "property": "plasma frequency and Fermi velocity", "method": {"name": "r²SCAN", "program": "The DFT code and BoltzTraP2 26.3.1", "known_error": "In our tests on 28 metals, its plasma frequencies missed the measured ones by 13% in the median and were mostly too high, most of all in the magnets Fe and FeSn, at 1.7 and 2.6 times the measured."}, "notes": ["BoltzTraP2 interpolated the bands from 14850 irreducible k-points. The sums over the Fermi surface are at 300 K, without spin–orbit coupling. The plasma frequency is Drude's, unscreened. All electrons are taken to have one mean free path λ, which isn't calculated. Correlations that make electrons heavier are left out.", "The remaining notes are on the crystal's structure and ground state.", "A real form can lie above another if it is made at high pressure or temperature. DFT can also misrank two forms, as r²SCAN puts rutile above anatase, and hcp Co above bcc."], "caution": "The crystal's structure or ground state is in some doubt; see the notes after the results.", "structure": {"cell": {"a": 3.91, "c": 17.223}, "sites": [["Th", "4e", 0, 0, 0.137], ["Si", "4c", 0, 0.5, 0], ["S", "4e", 0, 0, 0.3117]], "relaxed_in": "r²SCAN", "starting_structure": "a calculated one from the Materials Project"}, "values": {"plasma_frequency_eV": 3.31, "rms_fermi_velocity_1e5_m_per_s": 7.33, "resistivity_times_mean_free_path_1e-16_ohm_m2": 36.3, "lowest_plasma_frequency_eV": 1.02, "highest_plasma_frequency_eV": 3.99, "resistivity_times_mean_free_path_along_best_axis_1e-16_ohm_m2": 25.4, "resistivity_times_mean_free_path_along_worst_axis_1e-16_ohm_m2": 266}, "ground_state": {"method": "r²SCAN", "program": "dft", "energy_above_hull_meV_per_atom": 8, "magnetic_order": "none"}, "notes_on_the_results": {"notes": ["The plasma frequency is 3.99 eV in the ab plane and 1.02 along c, with a root mean square of 3.31.", "The resistivity times λ is 25.4 × 10⁻¹⁶ Ω m² in the ab plane and 266 along c, with a harmonic mean of 36.3.", "The remaining notes are on the crystal's structure and ground state.", "The crystal lies 8 meV per atom above another structure of this formula, one from our own calculations in space group Imm2."]}, "run_times": {"this_property": ["r²SCAN single point with band energies, 2 runs (6 atoms, 400 k-points): 8 s (bands at 65 k-points) and 12 s (bands at 157 k-points) on 4 vCPUs (AMD EPYC).", "r²SCAN single point with band energies, 18 runs (6 atoms, 400 k-points): from 6 s (bands at 387 k-points) to 28 s (bands at 2,221 k-points) on 16 vCPUs (AMD EPYC), summing to 4.4 min.", "BoltzTraP2, band interpolation and Boltzmann transport, 5 runs (6 atoms, 2 bands): from 4 s (65 irreducible k-points) to 44 s (2,511 irreducible k-points) on 4 vCPUs, summing to 67 s.", "BoltzTraP2, band interpolation and Boltzmann transport, 2 runs (6 atoms, 2 bands): 3.0 min (6,664 irreducible k-points) and 20 min (14,850 irreducible k-points) on 32 vCPUs.", "Together these used 14 vCPU-hours."]}}